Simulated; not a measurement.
{"formula": "ZrRuTe", "space_group": "F-43m", "property": "Mössbauer parameters", "of": {"nucleus": "99Ru"}, "method": {"name": "r²SCAN", "program": "dft", "known_error": "In our tests its isomer shifts missed 11 measured ones by 0.06 mm/s on average, of a range of 1.9."}, "notes": ["The parameters are for atoms at rest. Velocities are for the γ ray of 89.4 keV.", "The isomer shift is against Ru metal, from the density at the nucleus by a straight line that is fitted to the measured shifts of 11 sites. Four of those are complex ions, which we calculated in salts of our own choice.", "The values leave out spin–orbit coupling.", "The remaining notes are on the crystal's structure and ground state.", "The gap in r²SCAN is typically 20 to 30% too narrow, by our tests."], "values": {"sites": {"Ru": {"isomer_shift_mm_per_s": -0.52, "quadrupole_coupling_mm_per_s": 0}}}, "structure": {"cell": {"a": 6.292}, "sites": [["Zr", "4a", 0, 0, 0], ["Ru", "4c", 0.25, 0.25, 0.25], ["Te", "4b", 0.5, 0.5, 0.5]], "relaxed_in": "r²SCAN", "starting_structure": "a calculated one from the Open Quantum Materials Database"}, "ground_state": {"method": "r²SCAN", "program": "dft", "energy_above_hull_meV_per_atom": 0, "magnetic_order": "none"}, "notes_on_the_results": {"notes": ["By Löwdin's projections, Ru's d orbitals hold 7.72 electrons. These counts move charge from anions to cations, so they compare only between sites with like neighbours, and to about 0.03 electron."]}, "run_times": {"this_property": ["r²SCAN single point with electric field gradients (3 atoms, 9×9×9 k-mesh): 4 s on 4 vCPUs (AMD EPYC).", "r²SCAN single point (3 atoms, 9×9×9 k-mesh): 3 s on 4 vCPUs (AMD EPYC).", "Together these used 28 vCPU-seconds."]}}